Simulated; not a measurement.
{"formula": "SrCa5Mg6", "space_group": "Cmmm", "property": "orbital make-up of the electronic states", "method": {"name": "r²SCAN, with Löwdin's projections of the states", "program": "our DFT code", "known_error": "In our tests on 61 crystals, our DFT code and VASP agreed within 0.05 eV on a centre and 1 point on a share nine times in ten, but another choice of orbitals often changes a share by 10 to 60% of itself, and typically moves a centre by 0.1 eV, or by 0.3 for an early metal's d and 0.7 for a metal's p."}, "notes": ["Our DFT code projects the states on free atoms' orbitals, made orthogonal by Löwdin's method, and our own script averages over energy, so counts and shares are approximate.", "Densities of states are of both spins, and are converged to about 5%, except beside narrow peaks and in dips. Those at the Fermi level are averaged over about 0.1 eV, so beside a steep edge they take in its tail.", "The empty d shells of Sr and Ca are projected on for the shares, and not for the counts.", "The d shells of Sr and Ca are wide enough to take in part of the neighbours' states, so their weight at the Fermi level can be too high."], "caution": "Some of these results are doubtful; see the notes after them.", "values": {"states_at_the_fermi_level_per_eV_per_atom": 0.79, "mean_states_per_eV_per_atom_in_ranges_from_the_fermi_level": {"−1.5 to 0 eV": 0.61, "−0.3 to 0 eV": 0.88, "0 to 0.3 eV": 0.73, "0 to 1.5 eV": 0.65}, "shares_at_the_fermi_level_percent": {"Ca 3d": 43, "Sr 4d": 13, "the rest": 44}, "states_at_the_fermi_level_per_eV_per_atom_of_its_element": {"Sr 4d": 1.2, "Ca 3d": 0.82}}, "structure": {"cell": {"a": 5.661, "b": 16.987, "c": 8.05}, "sites": [["Sr", "2a", 0, 0, 0], ["Ca", "2d", 0, 0, 0.5], ["Ca", "4i", 0, 0.3328, 0], ["Ca", "4j", 0, 0.3355, 0.5], ["Mg", "4l", 0, 0.5, 0.2579], ["Mg", "8n", 0, 0.1705, 0.2579]], "relaxed_in": "r²SCAN", "starting_structure": "a calculated one from the Alexandria database"}, "ground_state": {"method": "r²SCAN", "program": "our DFT code", "energy_above_hull_meV_per_atom": 31, "magnetic_order": "none"}, "notes_on_the_results": {"notes": ["This analysis names no shell of its elements.", "Within 1.5 eV of the Fermi level the density of states, per eV and atom and averaged over about 0.1 eV, is highest (0.96) at −0.25 eV. Within 1.5 eV of the Fermi level it is lowest (0.36) at the lower end of that range.", "The rest of the states lies in shells that aren't named, such as most elements' outer s, or in no orbital, as between the atoms. At the Fermi level it is so large that the named shells are a poor description. Most metals' empty p shells aren't projected on, so their neighbours' counts and shares take in part of that weight."]}, "run_times": {"this_property": ["Our DFT code, r²SCAN single point with density of states (12 atoms, 245 k-points, 1,152-point k-mesh for the density of states): 37 s on 16 vCPUs (AMD EPYC)."]}}